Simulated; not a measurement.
{"formula": "Sr3P4O13", "space_group": "P-1", "property": "lattice thermal conductivity", "of": {"temperature_K": 300}, "method": {"name": "the phonons' Boltzmann equation with three-phonon, four-phonon and isotope scattering, and wave-like tunnelling between branches, on forces from r²SCAN", "program": "The DFT code, phono3py 4.13 and FourPhonon 1.3, with our own scripts for the force constants", "known_error": "In our test of r²SCAN near 300 K on 7 crystals with such strongly damped phonons, it was typically a factor of 1.4 from the measured value, and mostly too low."}, "notes": ["The conductivity is a mean over directions, for the perfect lattice as it is at 0 K, whether or not that survives to this temperature.", "The force constants were fitted to the forces in 142 randomly displaced supercells, with Born charges found by perturbation theory with r²SCAN.", "The strongest bonds set the cubic forces' share, which says little of a loosely held atom.", "The carriers' medians are weighted by the heat that each mode carries, and that of the free path needn't be the product of the other two. These medians follow whichever modes still carry the heat, so more scattering can raise them.", "Branches are counted from the lowest at each wavevector.", "The phonons' mesh has 125 wavevectors, and a listed mode's share of the heat is that of all its equivalent wavevectors together. The modes nearest Γ also stand for the longer waves that the mesh misses, so their shares, and those of the lowest frequencies, depend on the mesh. The four-phonon rates are sampled at random, so the lifetime and share of a mode that is scattered mostly that way can be far off.", "Tunnelling between branches is in the conductivity, and is left out of the shares of the heat and of the medians.", "An element's sites are numbered in the order in which the structure lists them.", "Wavevectors q are in the reciprocal axes of the conventional cell.", "The remaining notes are on the crystal's structure and ground state.", "The gap in r²SCAN is typically 20 to 30% too narrow, by our tests."], "caution": "Some of these results are doubtful; see the notes after them.", "structure": {"cell": {"a": 7.285, "b": 7.732, "c": 10.184, "alpha": 102.32, "beta": 103.46, "gamma": 94.49}, "sites": [["Sr", "2i", 0.2074, 0.2173, 0.1374], ["Sr", "2i", 0.2528, 0.0223, 0.7591], ["Sr", "2i", 0.2852, 0.7703, 0.376], ["P", "2i", 0.1365, 0.4612, 0.86], ["P", "2i", 0.1698, 0.1914, 0.4884], ["P", "2i", 0.3249, 0.8111, 0.0241], ["P", "2i", 0.361, 0.538, 0.6545], ["O", "2i", 0.0273, 0.1799, 0.5737], ["O", "2i", 0.0442, 0.4864, 0.2141], ["O", "2i", 0.095, 0.129, 0.3325], ["O", "2i", 0.1248, 0.2821, 0.8936], ["O", "2i", 0.1635, 0.9003, 0.9521], ["O", "2i", 0.2349, 0.6027, 1.002], ["O", "2i", 0.2395, 0.4049, 0.5157], ["O", "2i", 0.2935, 0.4669, 0.7743], ["O", "2i", 0.3163, 0.7202, 0.6418], ["O", "2i", 0.3464, 0.1065, 0.5433], ["O", "2i", 0.3772, 0.8851, 0.181], ["O", "2i", 0.4332, 0.4865, 0.3181], ["O", "2i", 0.4948, 0.808, 0.9633]], "relaxed_in": "r²SCAN", "starting_structure": "a measured one from the Crystallography Open Database"}, "values": {"conductivity_W_per_m_K": 0.97, "conductivity_by_axis_W_per_m_K": {"a": 0.92, "b": 1.0, "c": 0.95}, "principal_conductivities_W_per_m_K": [0.84, 0.95, 1.1], "isotopically_pure_conductivity_W_per_m_K": 0.97, "conductivity_in_100_nm_grains_W_per_m_K": 0.92, "conductivity_by_axis_within_one_100_nm_grain_W_per_m_K": {"a": 0.87, "b": 0.95, "c": 0.89}, "frequency_below_which_heat_is_carried_in_100_nm_grains_cm-1": {"50%": 62, "90%": 312}, "percent_of_heat_by_the_lowest_three_branches_in_100_nm_grains": 48, "lattice_thermal_diffusivity_mm2_per_s": 0.48, "isochoric_heat_capacity_MJ_per_m3_K": 2.04, "heat_carriers": {"median_free_path_nm": 3.2, "median_speed_km_per_s": 2.2, "median_lifetime_ps": 1.7, "percent_of_heat_capacity_that_carries_half_the_heat": 1.2}, "frequency_below_which_heat_is_carried_cm-1": {"50%": 54, "90%": 239}, "percent_of_heat_by_frequency_cm-1": {"0 to 100": 71, "100 to 200": 17, "200 to 300": 3, "300 to 400": 1, "400 to 500": 2, "500 to 600": 4, "over 600": 3}, "percent_of_heat_by_branch": {"1": 31, "2": 15, "3": 7, "4": 5, "5": 2, "6": 3, "7 to 120": 38}, "modes_that_carry_the_most_heat": [{"branch": 1, "at": "q = (0, 1/5, 0)", "equivalent_wavevectors": 2, "frequency_cm-1": 22, "speed_km_per_s": 3.0, "lifetime_ps": 16, "percent_of_heat": 6.8}, {"branch": 1, "at": "q = (1/5, 0, 0)", "equivalent_wavevectors": 2, "frequency_cm-1": 24, "speed_km_per_s": 2.5, "lifetime_ps": 13, "percent_of_heat": 3.8}, {"branch": 1, "at": "q = (0, 0, 1/5)", "equivalent_wavevectors": 2, "frequency_cm-1": 20, "speed_km_per_s": 3.1, "lifetime_ps": 11, "percent_of_heat": 3.5}, {"branch": 1, "at": "q = (1/5, 0, −1/5)", "equivalent_wavevectors": 2, "frequency_cm-1": 28, "speed_km_per_s": 3.0, "lifetime_ps": 7.6, "percent_of_heat": 2.9}, {"branch": 1, "at": "q = (0, 1/5, −1/5)", "equivalent_wavevectors": 2, "frequency_cm-1": 26, "speed_km_per_s": 2.6, "lifetime_ps": 9.5, "percent_of_heat": 2.8}, {"branch": 3, "at": "q = (0, 0, 1/5)", "equivalent_wavevectors": 2, "frequency_cm-1": 36, "speed_km_per_s": 5.1, "lifetime_ps": 3.2, "percent_of_heat": 2.7}, {"branch": 2, "at": "q = (0, 1/5, −1/5)", "equivalent_wavevectors": 2, "frequency_cm-1": 34, "speed_km_per_s": 4.0, "lifetime_ps": 3.7, "percent_of_heat": 2.5}, {"branch": 1, "at": "q = (0, 1/5, 1/5)", "equivalent_wavevectors": 2, "frequency_cm-1": 35, "speed_km_per_s": 3.6, "lifetime_ps": 5.4, "percent_of_heat": 2.2}], "heat_capacity_weighted_anharmonic_linewidth_percent_of_frequency": 4.5, "that_linewidth_without_four_phonon_scattering_percent": 2.7, "cubic_forces_at_classical_thermal_displacements_percent_of_harmonic": 13, "four_phonon_percent_of_heat_carrying_phonons_scattering": 30, "tunnelling_percent_of_conductivity": 46}, "ground_state": {"method": "r²SCAN", "program": "dft", "energy_above_hull_meV_per_atom": 0, "magnetic_order": "none"}, "notes_on_the_results": {"notes": ["The direction of the lowest principal value lies 46° from the normal to a and b.", "The conductivity would be 37% higher without four-phonon scattering, and unchanged in the relaxation-time approximation.", "Our own correction for the longest sound waves, which phono3py's mesh samples poorly, gives 9% of the conductivity.", "The grains' walls are taken to scatter every phonon. The conductivity in grains includes 0.45 W/(m K) of tunnelling, which was calculated again with the walls' scattering added to the modes' widths. The values by axis within one grain include tunnelling.", "Tunnelling isn't calculated again for the mean values without four-phonon scattering and with one isotope of each element, but is held at 0.45 W/(m K).", "By the fitted force constants, the lowest optical mode at Γ is 43 cm⁻¹, with 53% of its kinetic energy on O (18% on O13) and 42% on Sr (31% on Sr2); and the lowest mode of the waves that double the cell, at q = (0, 1/2, 0), is 41 cm⁻¹, with 47% of its kinetic energy on O (15% on O13), 40% on Sr (14% on Sr1 and 14% on Sr2) and 13% on P. A mode can be low because its atoms are heavy, so these shares needn't show which atom is held most loosely.", "At 300 K its phonons are strongly damped. Heat then also shifts their frequencies, which is left out, and can change the value by a third or more.", "The widths and the four-phonon share may be too high, and the conductivity too low, since the crystal has stiff bonds, with phonons up to 1275 cm⁻¹, and where such bonds swing, as in a molecular ion, this method can overstate four-phonon scattering.", "A separate calculation of its harmonic spectrum, by frozen waves, found no imaginary mode at its own wavevectors."]}, "run_times": {"this_property": ["Drawing of randomly displaced supercells: 7 s on 4 vCPUs (AMD EPYC).", "r²SCAN single point, 146 runs: from 8 s (200 atoms, 1 k-point) to 49 s (200 atoms, 4 k-points) on 16 vCPUs (AMD EPYC), summing to 56 min.", "r²SCAN DFPT permittivity and Born charges with their ground state (40 atoms, 24 k-points, further k-points of its own for the field's response): 47 s on 16 vCPUs (AMD EPYC).", "phono3py and FourPhonon, phonon Boltzmann transport with three-phonon scattering and randomly sampled four-phonon processes, after a fit of force constants to given forces (40 atoms, 125 three-phonon q-points): 2.0 h on 16 vCPUs (AMD EPYC).", "Together these used 47 vCPU-hours."]}}